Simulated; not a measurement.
{"formula": "SrGdAgTe2Se", "space_group": "Cmcm", "property": "magnetic ground state among collinear orders", "method": {"name": "r²SCAN+rVV10", "program": "dft", "known_error": "On compounds whose moments are Gd's in our tests, it told rightly whether a magnet has a net moment or is an antiferromagnet in 74 of 88, and gave a net moment to 14 of the 68 antiferromagnets. Its competing phases and elements may have used any of our builds. Put on one zero, their energies agreed within 0.13 meV per atom in nine of ten, but about one magnetic run in fifty ended in another state."}, "notes": ["The moments are spins alone, and a site's is that within a sphere whose radius is about 0.4 of its atom's shortest bond.", "The values with spin–orbit coupling rest on a further run, with no atom moved and the spins started along c. All the others leave it out.", "The gap in r²SCAN+rVV10 is typically 20 to 30% too narrow, by our tests.", "With spin–orbit coupling a gap in r²SCAN+rVV10 is usually too narrow, so it needn't be nearer the real one than the gap without."], "caution": "Some of these results are doubtful; see the notes after them.", "structure": {"cell": {"a": 4.387, "b": 14.508, "c": 10.86}, "sites": [["Ag", "4c", 0, 0.4772, 0.25], ["Sr", "4c", 0, 0.7379, 0.25], ["Gd", "4a", 0, 0, 0], ["Te", "8f", 0, 0.3533, 0.0565], ["Se", "4c", 0, 0.0819, 0.25]], "relaxed_in": "r²SCAN+rVV10", "starting_structure": "a calculated one from the Open Quantum Materials Database"}, "values": {"magnetic_order": "antiferromagnetic", "kind_of_order_is_decided_in_this_method": false, "net_moment_μB_per_formula_unit": 0.0, "site_moments_μB": {"Gd": [7.01, -7.01]}, "with_spin_orbit": {"sizes_of_spin_moments_μB": {"Gd": 6.98}}, "without_it_on_the_same_k_points": {"sizes_of_spin_moments_μB": {"Gd": 7.0}}, "list_of_orders": [{"order": "spins opposed in all of the Gd–Gd pairs at 4.39 Å, half at 5.43 Å and half at 7.58 Å", "energy_meV_per_magnetic_atom": -1.0}, {"order": "the ground state's order (spins opposed in none of the Gd–Gd pairs at 4.39 Å, all at 5.43 Å and all at 7.58 Å)", "energy_meV_per_magnetic_atom": -0.8}, {"order": "spins opposed in none of the Gd–Gd pairs at 4.39 Å, half at 5.43 Å and all at 7.58 Å", "energy_meV_per_magnetic_atom": -0.8}, {"order": "spins opposed in none of the Gd–Gd pairs at 4.39 Å, none at 5.43 Å and all at 7.58 Å", "energy_meV_per_magnetic_atom": -0.7}, {"order": "parallel spins", "energy_meV_per_magnetic_atom": 0}]}, "ground_state": {"method": "r²SCAN+rVV10", "program": "dft", "energy_above_hull_meV_per_atom": 16}, "notes_on_the_results": {"notes": ["By their coarse meshes of k-points, the list's energies can be several meV off.", "The magnetic order is undecided, since the lowest states are too close to rank with confidence. One of them has a net moment of 7.0 μB per formula unit, and the values are for another. Spins are parallel out to 4.39 Å, and opposed in all of the Gd–Gd pairs at 5.43 Å and in all at 6.98 Å. The spins form alternating (011) layers, 4.3 Å apart.", "This is the lowest state found from nine collinear starts. The list's distances and energies, per Gd, are from rougher runs with fewer k-points, on the structure relaxed from parallel spins. With the full k-points, and relaxed only where that promised a gain, this state lies 0.4 meV per Gd below parallel spins. Relaxing this order promised next to no gain, so its structure is the one to which the parallel start relaxed. The order that is lowest in the list ends 0.2 meV per Gd above this one. The gap depends on the order: in r²SCAN+rVV10 and on the same k-points, another state, with a net moment of 7.0 μB per formula unit, has a gap that is 0.24 eV narrower. The list leaves out further states, from −0.6 up.", "The ground state's band edges weren't searched for again with spin–orbit coupling, so its gap with that may be too wide."]}}